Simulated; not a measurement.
{"formula": "Li5Sn2", "space_group": "R-3m", "property": "Mössbauer parameters", "of": {"nucleus": "119Sn"}, "method": {"name": "r²SCAN", "program": "dft", "known_error": "In our tests its isomer shifts missed 27 measured ones by 0.12 mm/s on average, and its splittings were typically a quarter off, and too large for tin(II)."}, "notes": ["The parameters are for atoms at rest. Velocities are for the γ ray of 23.87 keV. The splitting has the sign of eQVzz, for the excited level's tabulated quadrupole moment Q of −132 mb (Stone, IAEA, INDC(NDS)-0833, 2021).", "The isomer shift is against CaSnO₃ or SnO₂, from the density at the nucleus by a straight line that is fitted to the measured shifts of 27 sites. How well it ranks similar crystals hasn't been tested.", "Spin–orbit coupling is left out, which can move the gradients at and beside Sn. In our tests it moved some heavy elements' by next to nothing, and Bi's in Bi₂Se₃ by over half."], "structure": {"cell": {"a": 4.713, "c": 19.692}, "sites": [["Li", "3a", 0, 0, 0], ["Li", "6c", 0, 0, 0.1455], ["Li", "6c", 0, 0, 0.2865], ["Sn", "6c", 0, 0, 0.4269]], "relaxed_in": "r²SCAN", "starting_structure": "a measured one from the Crystallography Open Database"}, "values": {"sites": {"Sn": {"isomer_shift_mm_per_s": 1.89, "quadrupole_splitting_mm_per_s": -0.95, "Vzz_1e21_V_per_m2": 11.5, "asymmetry": 0, "Vzz_axis": "along c (along its bonds to Li and Sn)"}}}, "measured": ["The measured isomer shift of its Sn atoms is 2.01 mm/s, against BaSnO₃, at room temperature, by Mössbauer spectroscopy (quoted by Lippens et al., Mössbauer Spectroscopy: Applications in Chemistry and Materials Science, 2023).", "The measured quadrupole splitting of its Sn atoms is 0.69 mm/s, at room temperature, by Mössbauer spectroscopy (quoted by Lippens et al., Mössbauer Spectroscopy: Applications in Chemistry and Materials Science, 2023)."], "ground_state": {"method": "r²SCAN", "program": "dft", "energy_above_hull_meV_per_atom": 0, "magnetic_order": "none"}, "notes_on_the_results": {"notes": ["By Löwdin's projections, Sn's valence shell holds 1.51 s and 3.77 p electrons, of which the p orbital along the axis of Vzz holds 1.02 electrons, and the two across it 1.38 each on average. These counts move charge from anions to cations, so they compare only between sites with like neighbours, and to about 0.03 electron. In our tests such counts followed large changes of a gradient, but not always those of about 10%. In a few test crystals an s electron was worth about +3.6 mm/s of shift, and a p electron −0.4."]}, "run_times": {"this_property": ["r²SCAN single point with electric field gradients (7 atoms, 4,000 k-points): 7 s on 16 vCPUs (AMD EPYC).", "r²SCAN single point with electric field gradients (7 atoms, 1,568 k-points): 10 s on 4 vCPUs (AMD EPYC).", "r²SCAN single point (7 atoms, 864 k-points): 9 s on 4 vCPUs (AMD EPYC).", "Together these used 3.1 vCPU-minutes."]}}